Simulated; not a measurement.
{"formula": "Nb2Fe3Si", "space_group": "P6_3/mmc", "property": "Bader charges", "method": {"name": "r²SCAN, with Bader's analysis of the density", "program": "our DFT code", "known_error": "In our tests on over 100 crystals, our DFT code's and VASP's mean charges of an element differed by 0.01 e in the median, and by about 0.3 e at most, in perchlorates, where our DFT code's match a calculation with all the electrons."}, "notes": ["A Bader charge is not an oxidation state: in a salt it's usually smaller, and in an alloy it also counts how the atoms share the space.", "Our own script averages the atoms' charges, and gives any maximum of the density on a bond between two like atoms of a non-metal or metalloid to those atoms.", "Electrons between the atoms, as in an electride, count as an atom's unless the density has a maximum there.", "The remaining notes are on the crystal's structure and ground state.", "r²SCAN can give a metal moments that are too large, or that the real one lacks, and can choose the wrong order."], "structure": {"cell": {"a": 4.821, "c": 7.979}, "sites": [["Nb", "4f", "1/3", "2/3", 0.0616], ["Fe", "6h", 0.8304, 0.6608, 0.25], ["Si", "2a", 0, 0, 0]], "relaxed_in": "r²SCAN", "starting_structure": "a calculated one, made by putting other elements into a structure from the Materials Project or the Crystallography Open Database and relaxing it with the learned potential PET-OMat"}, "values": {"mean_charges_e": {"Nb": 0.91, "Fe": -0.36, "Si": -0.74}, "mean_basin_volumes_Å3": {"Nb": 14.3, "Fe": 12.3, "Si": 14.7}}, "ground_state": {"method": "r²SCAN", "program": "our DFT code", "energy_above_hull_meV_per_atom": 0, "magnetic_order": "antiferromagnetic"}, "run_times": {"this_property": ["Our DFT code, r²SCAN single point with Bader charges (12 atoms, 700 k-points, spin-polarised): 44 s on 16 vCPUs (AMD EPYC)."]}}